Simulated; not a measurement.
{"formula": "LaFeWO6", "space_group": "Pc", "property": "band gap and magnetic moments under pressure", "method": {"name": "r²SCAN+U (U = 2.5 eV on Fe and 3 eV on W), from cells of slightly less and more volume with the shape and atoms relaxed, at 0 K", "program": "dft", "known_error": "In our tests of r²SCAN on nine mostly stiff crystals without moments, the gap's dE/d ln V was on average 1.0 eV from the measured one and its dE/dP 7 meV per GPa, though a soft crystal's error per GPa can be many times that, and those tests say nothing of a magnet's slopes."}, "notes": ["The slopes leave out spin–orbit coupling, which can change them.", "The remaining notes are on the crystal's structure and ground state.", "In our tests on oxides, the gap in r²SCAN with a U missed measured ones by 0.5 eV on average, and was about as often too wide as too narrow.", "r²SCAN+U can choose the wrong magnetic order, or give one to a crystal that really has none."], "caution": "Some of these results are doubtful; see the notes after them.", "structure": {"cell": {"a": 5.471, "b": 5.506, "c": 9.476, "beta": 125.25}, "sites": [["La", "2a", 0, 0.2226, 0], ["Fe", "2a", 0.2465, 0.2531, 0.7495], ["W", "2a", 0.7444, 0.2577, 0.25], ["O", "2a", 0.0251, 0.0243, 0.2733], ["O", "2a", 0.4365, 0.4691, 0.2135], ["O", "2a", 0.4831, 0.0071, 0.7191], ["O", "2a", 0.5638, 0.2574, 0.0038], ["O", "2a", 0.9342, 0.2438, 0.4911], ["O", "2a", 0.9882, 0.4756, 0.7796]], "relaxed_in": "r²SCAN+U (U = 2.5 eV on Fe and 3 eV on W)", "starting_structure": "a calculated one from the Alexandria database"}, "values": {"gap_slope_with_pressure_meV_per_GPa": null, "gap_slope_with_log_volume_eV": null, "least_direct_gap_slope_with_log_volume_eV": null, "log_moment_slope_with_log_volume": 0.06, "hydrostatic_bulk_modulus_GPa": 171}, "ground_state": {"method": "r²SCAN+U", "program": "dft", "energy_above_hull_meV_per_atom": 116, "band_gap_eV": 2.36, "band_gap_with_spin_orbit_eV": 2.33, "magnetic_order": "antiferromagnetic"}, "notes_on_the_results": {"notes": ["With 2% less and more volume (steps of 0.02 in ln V), and the shape and atoms relaxed, in the same magnetic order, the pressure changes by +3.56 and −3.28 GPa, which is a bulk modulus of 171 GPa. Each 1% of volume changes a by 0.28%, b by 0.38% and c by 0.32%, and the angles too.", "The r²SCAN+U gap changes by +58 meV when squeezed and by −70 meV when stretched. Those make no single slope. The squeezed side alone gives a dE/d ln V of −2.88 eV and the stretched side −3.49, and neither counts as a result.", "The least direct gap changes by +68 meV when squeezed and by −78 meV when stretched. Those make no single slope. The squeezed side alone gives a dE/d ln V of −3.40 eV and the stretched side −3.91, and neither counts as a result.", "The integral of the spin density's size, which is 0.55 μB per atom, changes by −0.12% when squeezed and by +0.12% when stretched, so d ln m/d ln V is 0.06."]}, "run_times": {"this_property": ["r²SCAN+U relaxation in a fixed cell, 11 runs (36 atoms, 96 k-points, spin-polarised): from 1.8 min (4 steps) to 9.4 min (5 steps) on 16 vCPUs, summing to 46 min.", "r²SCAN+U single point with band energies, 3 runs (36 atoms, 96 k-points, bands at 50 k-points, spin-polarised): 85 s to 4.8 min each on 16 vCPUs, summing to 8.0 min.", "Together these used 14 vCPU-hours."]}}